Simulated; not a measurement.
{"formula": "ScAu6Zn5", "space_group": "Cmmm", "property": "electric field gradients and quadrupole couplings", "method": {"name": "r²SCAN", "program": "dft", "known_error": "These runs use's own PAW data, which differ from the ground state's."}, "notes": ["The gradients are for atoms at rest. Vzz is the tensor's principal value of largest size. A coupling is the size of eQVzz/h, for the isotope's tabulated quadrupole moment Q (Stone, IAEA, INDC(NDS)-0833, 2021). A site's number counts its element's sites in the structure's order.", "Spin–orbit coupling is left out, which can move the gradients at and beside Au. In our tests it moved some heavy elements' by next to nothing, and Bi's in Bi₂Se₃ by over half."], "caution": "Some of these results are doubtful; see the notes after them.", "structure": {"cell": {"a": 4.562, "b": 13.59, "c": 6.289}, "sites": [["Sc", "2a", 0, 0, 0], ["Au", "4l", 0, 0.5, 0.2602], ["Au", "8n", 0, 0.1732, 0.2532], ["Zn", "2d", 0, 0, 0.5], ["Zn", "4i", 0, 0.3383, 0], ["Zn", "4j", 0, 0.3377, 0.5]], "relaxed_in": "r²SCAN", "starting_structure": "a calculated one from the Alexandria database"}, "values": {"sites": {"Sc": {"Vzz_1e21_V_per_m2": -0.57, "asymmetry": 0.34, "isotope": "45Sc", "quadrupole_coupling_size_MHz": 3.05, "highest_NQR_line_MHz": 0.647}, "Au1": {"Vzz_1e21_V_per_m2": -4.88, "asymmetry": 0.52, "Vzz_axis": "along c", "isotope": "197Au", "quadrupole_coupling_size_MHz": 64.5, "highest_NQR_line_MHz": 33.6}, "Au2": {"Vzz_1e21_V_per_m2": 1.53, "asymmetry": 0.52, "Vzz_axis": "at 23° to its shortest bond (to Zn)", "isotope": "197Au", "quadrupole_coupling_size_MHz": 20.2, "highest_NQR_line_MHz": 10.6}, "Zn1": {"Vzz_1e21_V_per_m2": -2.36, "asymmetry": 0.71, "isotope": "67Zn", "quadrupole_coupling_size_MHz": 6.96, "highest_NQR_line_MHz": 1.93}, "Zn2": {"Vzz_1e21_V_per_m2": 0.75, "asymmetry": 0.63, "isotope": "67Zn", "quadrupole_coupling_size_MHz": 2.23, "highest_NQR_line_MHz": 0.626}, "Zn3": {"Vzz_1e21_V_per_m2": -1.1, "asymmetry": 0.18, "isotope": "67Zn", "quadrupole_coupling_size_MHz": 3.23, "highest_NQR_line_MHz": 0.963}}}, "ground_state": {"method": "r²SCAN", "program": "dft", "energy_above_hull_meV_per_atom": 41, "magnetic_order": "none"}, "notes_on_the_results": {"notes": ["At Au1, a coarser mesh of k-points changes the gradient by 10%.", "At Au2, a coarser mesh of k-points changes the gradient by 7%.", "By Löwdin's projections in the DFT code, Au1's d orbitals hold 9.72 electrons, and dxy + dx²−y² − (dxz + dyz)/2 − dz² is 0.00, with z along the axis of Vzz; Au2's d orbitals hold 9.76 electrons, and dxy + dx²−y² − (dxz + dyz)/2 − dz² is +0.02, with z along the axis of Vzz. These counts move charge from anions to cations, so they compare only between sites with like neighbours, and to about 0.03 electron. A positive imbalance makes Vzz more positive, but uneven p orbitals, which aren't counted, often outweigh it.", "The gradient at Au1 and Au2 is less sure than the known error says. Those of linear gold(I) were 11 to 38% too small, and those of square-planar gold(III) up to 1.9 mm/s off, most of all where the measured one is near zero.", "At Sc, Zn1, Zn2 and Zn3, a coarser mesh of k-points may change the gradient by up to a quarter, or by 0.04 × 10²¹ V/m² where it is small."]}, "run_times": {"this_property": ["r²SCAN single point with electric field gradients (12 atoms, 960 k-points): 70 s on 4 vCPUs (Intel Xeon).", "r²SCAN single point with electric field gradients on a coarser k-mesh as a check (12 atoms, 480 k-points): 40 s on 4 vCPUs (Intel Xeon).", "r²SCAN single point (12 atoms, 432 k-points): 93 s on 4 vCPUs (Intel Xeon).", "Together these used 14 vCPU-minutes."]}}